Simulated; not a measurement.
{"conductor": "Mo (bcc)", "boundary": "Σ9 (114)[1-10] symmetric tilt boundary", "disorientation_deg": 38.9, "guest": "Sc", "series": ["The resistance that guests add to the Σ9 (114)[1-10] symmetric tilt boundary of Mo (bcc)", "The resistance that Sc adds to conductors' grain boundaries"], "method": "Landauer transmission at zero bias between two semi-infinite perfect crystals, from plane-wave PAW DFT in our DFT code, in r²SCAN, PBEsol and LAK (the meta-GGA of Lebeda, Aschebrock and Kümmel), all on one structure. The junction's potential comes from a slab of 66 atoms, with about 15 Å or more of each crystal, k-points that span 38 Å or more, a Gaussian smearing of 0.1 eV and no search for lower electronic states. Each crystal's potential comes from a bulk run of its own. The plane waves fade out smoothly around 450 eV in r²SCAN, 300 eV in PBEsol and 570 eV in LAK. The conductance per area, G, is averaged over the electrons' energies at 300 K, with the atoms at rest, and is summed over 1,310 inequivalent k-points in r²SCAN, which the program refined. With G₁ and G₂ the perfect crystals' ballistic conductances, the specific resistance is 1/G − (1/G₁ + 1/G₂)/2, a formula that takes the arriving electrons' directions to be randomised. 1 fΩ m² is 10⁻¹⁵ Ω m². Those sizes and methods are of the cell with 4.75 guests per nm². The clean boundary has the same cutoffs, in its own repeat.", "structure_found_by": "The clean boundary is flat, ordered and at 0 K. 4,079 trials on interatomic potentials, ranked by the learned potential PET-MAD, proposed its forms. r²SCAN relaxed the best in a periodic bicrystal, whose boundaries are about 14 Å apart, and this is the lowest that ended soundly, or the simplest that ties with it. It was then set between two perfect crystals at r²SCAN's lattice, which were held at the offset of that bicrystal's grains, and r²SCAN relaxed the 20 Å between them again, in a slab with about 7 Å or more of each. At 1.19 guests per nm², a learned potential proposed the guest's sites, r²SCAN relaxed 7 of them, and the lowest sound one was taken. Each denser cell starts from that site in a smaller repeat, with no new search, so it needn't be the lowest form at its coverage, and whether it would form wasn't calculated. Every cell was relaxed as a bicrystal with guests at one of its two boundaries, whose grains could part and slide, and then between perfect crystals as the clean one was. The guests are an ordered array, and not a random one. The dilute guest had no moment over 0.1 μB, so no cell has spin.", "tests": "On 15 ordered grain boundaries in 11 conductors, 25 Å of each crystal in the slab changed the resistance by at most 0.5%. Relaxing a region about 10 Å thicker around each of those boundaries changed its resistance by at most 2%. As a second code, SIESTA with TBtrans repeated 200 of our smaller ordered boundaries in PBEsol, on the same structures and by the same formula. Of those, 95 had a guest, and 183 were drawn at random. It gave no result on 2 more. Our DFT code's whole resistance differed from SIESTA's by a median 1.3%, and by at most 20%. In seven null tests, in which the guest was the host's own atom in a shaken supercell, the resistance came within 1.5% of the clean boundary's, and our margin for a real change is twice that. Without the refined run, what the guests add in the main method moved by a median 0.2% of the clean boundary's resistance, and by at most 3%, in 51 cells of 19 cases. A null test at copper's coherent twin was then 3.6% off, so without that run the margin is 7% at a boundary that reflects under a tenth.", "lab_check": "We found no usable measurement of what a known amount of an impurity adds to a boundary's resistance. On elemental metals' clean boundaries this method missed its lab check, as in earlier studies, since real polycrystals resisted up to several times as much.", "the_dilute_site": {"about": "In r²SCAN, PBEsol and RPBE, on r²SCAN's structures, scaled to each method's lattice, at a fixed length and at 0 K. A negative energy favours the boundary over the guest's lowest site in the bulk. In 20 tests, twice the area moved such an energy by about 0.04 eV on average (3 to 6% of the mean size), and by 0.2 eV at most. The lab check above isn't of these energies.", "sort": "in place of Mo", "distance_from_the_boundary's_plane_A": 0.09, "segregation_energy_eV": {"r²SCAN": -1.38, "PBEsol": -1.26, "RPBE": -1.31}}, "by_coverage": [{"guests_per_nm2": 1.19, "guests'_spacing_along_their_rows_and_between_those_A": [8.9, 9.4], "doubts": ["Some of these results are doubtful; see the notes after them."], "results": {"r²SCAN": {"specific_resistance_fOhm_m2": 0.899, "conductance_per_fOhm_m2": 0.584, "perfect_crystal's_ballistic_conductance_per_fOhm_m2": 1.23, "percent_of_channels_reflected": 52.5, "program's_estimate_of_the_k_sum's_error_in_the_conductance_percent": 0.7}, "PBEsol": {"specific_resistance_fOhm_m2": 0.844, "conductance_per_fOhm_m2": 0.6128, "perfect_crystal's_ballistic_conductance_per_fOhm_m2": 1.27, "percent_of_channels_reflected": 51.7, "program's_estimate_of_the_k_sum's_error_in_the_conductance_percent": 0.8}, "LAK": {"specific_resistance_fOhm_m2": 0.963, "conductance_per_fOhm_m2": 0.5533, "perfect_crystal's_ballistic_conductance_per_fOhm_m2": 1.18, "percent_of_channels_reflected": 53.3, "program's_estimate_of_the_k_sum's_error_in_the_conductance_percent": 0.9}}, "clean_boundary's_specific_resistance_fOhm_m2": {"r²SCAN": 0.891, "PBEsol": 0.839, "LAK": 0.959}, "added_resistance_fOhm_m2": {"r²SCAN": 0.008, "PBEsol": 0.005, "LAK": 0.005}, "added_as_percent_of_the_clean": {"r²SCAN": 1, "PBEsol": 1, "LAK": 0}, "agreement": "The change is within our margin of 3% in every method.", "in_r²SCAN": {"guest's_neighbours_within_1.25_times_its_shortest_bonds_A": {"Mo": [2.82, 2.99, 3.05, 3.09, 3.09, 3.1, 3.1, 3.1, 3.1, 3.15, 3.18, 3.32, 3.32, 3.36, 3.36, 3.62, 3.62]}, "widening_over_the_clean_boundary_A": 0.05, "grains'_slide_from_the_start_A": 0.03, "largest_change_in_a_distance_under_3.5_A_from_the_start_A": 0.02, "guest's_Bader_charge_e": 1.54}, "notes_on_the_results": {"doubts": ["In r²SCAN and PBEsol and LAK this cell or the clean one lacks the second, refined self-consistent run, so their difference is less sure."]}}, {"guests_per_nm2": 2.37, "guests'_spacing_along_their_rows_and_between_those_A": [5.2, 8.1], "doubts": ["Some of these results are doubtful; see the notes after them."], "results": {"r²SCAN": {"specific_resistance_fOhm_m2": 0.895, "conductance_per_fOhm_m2": 0.5851, "perfect_crystal's_ballistic_conductance_per_fOhm_m2": 1.23, "percent_of_channels_reflected": 52.4, "program's_estimate_of_the_k_sum's_error_in_the_conductance_percent": 0.8}, "PBEsol": {"specific_resistance_fOhm_m2": 0.846, "conductance_per_fOhm_m2": 0.6113, "perfect_crystal's_ballistic_conductance_per_fOhm_m2": 1.27, "percent_of_channels_reflected": 51.7, "program's_estimate_of_the_k_sum's_error_in_the_conductance_percent": 0.8}, "LAK": {"specific_resistance_fOhm_m2": 0.954, "conductance_per_fOhm_m2": 0.556, "perfect_crystal's_ballistic_conductance_per_fOhm_m2": 1.18, "percent_of_channels_reflected": 53.0, "program's_estimate_of_the_k_sum's_error_in_the_conductance_percent": 0.8}}, "clean_boundary's_specific_resistance_fOhm_m2": {"r²SCAN": 0.891, "PBEsol": 0.839, "LAK": 0.959}, "added_resistance_fOhm_m2": {"r²SCAN": 0.005, "PBEsol": 0.007, "LAK": -0.005}, "added_as_percent_of_the_clean": {"r²SCAN": 1, "PBEsol": 1, "LAK": 0}, "agreement": "The change is within our margin of 3% in every method.", "in_r²SCAN": {"guest's_neighbours_within_1.25_times_its_shortest_bonds_A": {"Mo": [2.76, 2.99, 2.99, 3.02, 3.08, 3.1, 3.11, 3.12, 3.12, 3.18, 3.2, 3.31, 3.33, 3.34, 3.34]}, "widening_over_the_clean_boundary_A": 0.09, "grains'_slide_from_the_start_A": 0.15, "largest_change_in_a_distance_under_3.5_A_from_the_start_A": 0.39, "guest's_Bader_charge_e": 1.52}, "notes_on_the_results": {"doubts": ["In r²SCAN and PBEsol and LAK this cell or the clean one lacks the second, refined self-consistent run, so their difference is less sure."]}}, {"guests_per_nm2": 4.75, "guests'_spacing_along_their_rows_and_between_those_A": [4.5, 4.7], "doubts": ["Some of these results are doubtful; see the notes after them."], "results": {"r²SCAN": {"specific_resistance_fOhm_m2": 1.01, "conductance_per_fOhm_m2": 0.547, "perfect_crystal's_ballistic_conductance_per_fOhm_m2": 1.23, "percent_of_channels_reflected": 55.5, "program's_estimate_of_the_k_sum's_error_in_the_conductance_percent": 0.7}, "PBEsol": {"specific_resistance_fOhm_m2": 0.969, "conductance_per_fOhm_m2": 0.5691, "perfect_crystal's_ballistic_conductance_per_fOhm_m2": 1.27, "percent_of_channels_reflected": 55.1, "program's_estimate_of_the_k_sum's_error_in_the_conductance_percent": 0.8}, "LAK": {"specific_resistance_fOhm_m2": 1.07, "conductance_per_fOhm_m2": 0.5228, "perfect_crystal's_ballistic_conductance_per_fOhm_m2": 1.18, "percent_of_channels_reflected": 55.9, "program's_estimate_of_the_k_sum's_error_in_the_conductance_percent": 0.7}}, "clean_boundary's_specific_resistance_fOhm_m2": {"r²SCAN": 0.891, "PBEsol": 0.839, "LAK": 0.959}, "added_resistance_fOhm_m2": {"r²SCAN": 0.124, "PBEsol": 0.13, "LAK": 0.11}, "added_as_percent_of_the_clean": {"r²SCAN": 14, "PBEsol": 15, "LAK": 11}, "agreement": "All 3 methods with a value have it raise the resistance, by 11% to 15%.", "in_r²SCAN": {"guest's_neighbours_within_1.25_times_its_shortest_bonds_A": {"Mo": [2.72, 3.0, 3.0, 3.03, 3.03, 3.12, 3.12, 3.12, 3.12, 3.21, 3.22, 3.33, 3.33, 3.33, 3.33]}, "widening_over_the_clean_boundary_A": 0.15, "grains'_slide_from_the_start_A": 0.11, "largest_change_in_a_distance_under_3.5_A_from_the_start_A": 0.11, "guest's_Bader_charge_e": 1.52}, "notes_on_the_results": {"doubts": ["In r²SCAN and PBEsol and LAK this cell or the clean one lacks the second, refined self-consistent run, so their difference is less sure."]}}], "the_boundary": {"about": "In r²SCAN, for the clean boundary in the periodic bicrystal. A bond joins atoms within 3.8 Å. An atom is disturbed if its neighbours lie, as a root mean square, over a tenth of the shortest bond from their places in either grain.", "lattice_constants_A": [3.151, 3.151, 3.151], "energy_J_m2": 2.092, "excess_volume_A3_per_A2": 0.28, "repeat's_area_A2": 21.1, "the_boundary's_plane_is": "no mirror or glide plane", "disturbed_atoms_per_nm2": 28.5, "net_bonds_missing_per_nm2": 14.2, "shortest_distances_A": {"bicrystal": {"Mo–Mo": 2.55}, "bulk": {"Mo–Mo": 2.73}}}, "structure_at_4.75_guests_per_nm2": {"guest's_place_among_the_atoms_between_counted_from_0": 12, "repeat_in_the_plane_A": [[4.4559, 0.0, 0.0], [-2.2279, 4.7262, 0.0]], "lower_crystal": {"fills_the_heights_below_A": 3.951, "vectors_A": [[-4.4559, 0.0, 0.0], [-2.2279, -4.7262, 0.0], [2.2279, 2.1005, 0.7426]], "atoms_A": [["Mo", -1.114, 3.736, 6.551]]}, "atoms_between_A": [["Mo", 3.342, 2.156, 4.324], ["Mo", 1.114, 4.255, 5.059], ["Mo", 1.114, 1.63, 5.803], ["Mo", -1.114, 3.73, 6.54], ["Mo", 3.342, 1.101, 7.313], ["Mo", 1.114, 3.212, 8.03], ["Mo", 1.114, 0.589, 8.773], ["Mo", -1.113, 2.697, 9.499], ["Mo", 3.342, 0.032, 10.3], ["Mo", 1.115, 2.144, 10.99], ["Mo", -1.113, 4.216, 11.692], ["Mo", 3.343, 1.656, 12.408], ["Sc", 1.115, 3.69, 13.808], ["Mo", 1.115, 0.968, 13.809], ["Mo", 3.343, 1.655, 15.21], ["Mo", -1.113, 4.216, 15.926], ["Mo", 1.115, 2.143, 16.628], ["Mo", 3.343, 0.031, 17.317], ["Mo", -1.113, 2.696, 18.119], ["Mo", 1.115, 0.588, 18.845], ["Mo", 1.115, 3.21, 19.588], ["Mo", 3.343, 1.099, 20.304], ["Mo", -1.113, 3.729, 21.078], ["Mo", 1.115, 1.628, 21.814], ["Mo", 1.115, 4.253, 22.559], ["Mo", 3.342, 2.154, 23.294]], "upper_crystal": {"fills_the_heights_above_A": 23.666, "vectors_A": [[4.4559, 0.0, 0.0], [2.2279, 4.7262, 0.0], [-2.2279, -2.1005, 0.7426]], "atoms_A": [["Mo", 3.342, 1.108, 20.325]]}}, "run_times": ["r²SCAN relaxation between two leads, in our DFT code, 2 runs (44 atoms): 60 to 126 s each on 16 vCPUs (AMD EPYC, Intel Xeon 6975P-C).", "r²SCAN relaxation of a bicrystal and its third vector, in our DFT code (144 atoms): 353 s on 32 vCPUs (AMD EPYC 9755).", "r²SCAN relaxation of a bicrystal and its third vector, in our DFT code (144 atoms): 19 s on one H200.", "r²SCAN relaxation between two leads, in our DFT code, 2 runs (88 to 176 atoms): 247 to 827 s each on 32 vCPUs (AMD EPYC 9755).", "r²SCAN transmission in our DFT code, 2 runs (132 to 264 atoms): 2,278 to 13,084 s each on 32 vCPUs (AMD EPYC 9755, Intel Xeon).", "PBEsol transmission in our DFT code, 2 runs (132 to 264 atoms): 3,484 to 16,869 s each on 32 vCPUs (AMD EPYC 9755, Intel Xeon).", "LAK transmission in our DFT code, in which at least one calculation stopped for want of memory: 916 s on 32 vCPUs (AMD EPYC 9755).", "LAK transmission in our DFT code, 2 runs (132 to 264 atoms): 4,868 to 8,914 s each on 32 vCPUs (AMD EPYC, AMD EPYC 9755).", "r²SCAN transmission in our DFT code, 2 runs (66 atoms): 941 to 1,840 s each on 16 vCPUs (Intel Xeon, Intel Xeon 6975P-C).", "PBEsol transmission in our DFT code, 2 runs (66 atoms): 821 to 2,717 s each on 16 vCPUs (AMD EPYC 9755, Intel Xeon).", "LAK transmission in our DFT code, 2 runs (66 atoms): 818 to 2,468 s each on 16 vCPUs (AMD EPYC, Intel Xeon 6975P-C).", "r²SCAN relaxation of a bicrystal and its third vector, in our DFT code, 4 runs (36 to 72 atoms): 40 to 224 s each on 16 vCPUs (AMD EPYC, AMD EPYC 9755)."]}